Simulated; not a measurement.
{"formula": "Ca8Rh2Ag", "space_group": "Cm", "property": "plasma frequency and Fermi velocity", "method": {"name": "r²SCAN", "program": "The DFT code and BoltzTraP2 26.3.1", "known_error": "In our tests on 28 metals, its plasma frequencies missed the measured ones by 13% in the median and were mostly too high, most of all in the magnets Fe and FeSn, at 1.7 and 2.6 times the measured."}, "notes": ["BoltzTraP2 interpolated the bands from 1412 irreducible k-points. The sums over the Fermi surface are at 300 K, without spin–orbit coupling. The plasma frequency is Drude's, unscreened. All electrons are taken to have one mean free path λ, which isn't calculated. Correlations that make electrons heavier are left out."], "structure": {"cell": {"a": 8.87, "b": 13.077, "c": 5.964, "beta": 105.22}, "sites": [["Ca", "2a", 0, 0, 0], ["Ca", "2a", 0.2461, 0, 0.588], ["Ca", "4b", 0.1192, 0.2659, 0.788], ["Ca", "4b", 0.3217, 0.3642, 0.3748], ["Ca", "4b", 0.4197, 0.1364, 0.1971], ["Rh", "4b", 0.1223, 0.1857, 0.2923], ["Ag", "2a", 0.6202, 0, 0.9174]], "relaxed_in": "r²SCAN", "starting_structure": "a calculated one from the Alexandria database"}, "values": {"plasma_frequency_eV": 2.34, "rms_fermi_velocity_1e5_m_per_s": 3.34, "resistivity_times_mean_free_path_1e-16_ohm_m2": 32.1, "lowest_plasma_frequency_eV": 2.21, "highest_plasma_frequency_eV": 2.55, "resistivity_times_mean_free_path_along_best_axis_1e-16_ohm_m2": 26.5, "resistivity_times_mean_free_path_along_worst_axis_1e-16_ohm_m2": 36.9}, "ground_state": {"method": "r²SCAN", "program": "dft", "energy_above_hull_meV_per_atom": 57, "magnetic_order": "none"}, "notes_on_the_results": {"notes": ["The plasma frequency is 2.55 eV at 8° from c, 2.25 along b and 2.21 at 8° from the normal to the bc plane, with a root mean square of 2.34. On their own k-mesh, these sums have 0.57 states per eV and atom at the Fermi level.", "The resistivity times λ is 26.5 × 10⁻¹⁶ Ω m² at 5° from the normal to the ab plane, 35.0 at 5° from a and 36.9 along b, with a harmonic mean of 32.1."]}, "run_times": {"this_property": ["r²SCAN single point with band energies, 7 runs (11 atoms, 150 k-points): from 18 s (bands at 75 k-points) to 94 s (bands at 1,412 k-points) on 16 vCPUs (AMD EPYC), summing to 5.6 min.", "BoltzTraP2, band interpolation and Boltzmann transport, 4 runs (11 atoms): from 2 s (6 bands, 75 irreducible k-points) to 9 s (7 bands, 1,412 irreducible k-points) on 4 vCPUs (AMD EPYC), summing to 16 s.", "Together these used 91 vCPU-minutes."]}}